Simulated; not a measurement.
{"formula": "CaMg5Pt2", "space_group": "Immm", "property": "Bader charges", "method": {"name": "r²SCAN, with Bader's analysis of the density", "program": "our DFT code", "known_error": "In our tests on over 100 crystals, our DFT code's and VASP's mean charges of an element differed by 0.01 e in the median, and by about 0.3 e at most, in perchlorates, where our DFT code's match a calculation with all the electrons."}, "notes": ["Sites are numbered by element in the order of the structure's list, and are given only where an element's atoms differ by 0.05 e or more.", "A Bader charge is not an oxidation state: in a salt it's usually smaller, and in an alloy it also counts how the atoms share the space.", "Our own script averages the atoms' charges, and gives any maximum of the density on a bond between two like atoms of a non-metal or metalloid to those atoms.", "Electrons between the atoms, as in an electride, count as an atom's unless the density has a maximum there.", "The values leave out spin–orbit coupling."], "values": {"mean_charges_e": {"Ca": 1.42, "Mg": 1.29, "Pt": -3.93}, "charges_of_unlike_sites_e": {"Mg1": 1.25, "Mg2": 1.3}, "mean_basin_volumes_Å3": {"Ca": 16.0, "Mg": 9.9, "Pt": 53.6}}, "structure": {"cell": {"a": 4.263, "b": 8.166, "c": 9.931}, "sites": [["Ca", "2a", 0, 0, 0], ["Mg", "2d", 0.5, 0, 0.5], ["Mg", "8l", 0, 0.1822, 0.3313], ["Pt", "4j", 0.5, 0, 0.2389]], "relaxed_in": "r²SCAN", "starting_structure": "a calculated one from the Alexandria database"}, "ground_state": {"method": "r²SCAN", "program": "our DFT code", "energy_above_hull_meV_per_atom": 46, "magnetic_order": "none"}, "run_times": {"this_property": ["Our DFT code, r²SCAN single point with Bader charges (8 atoms, 540 k-points): 24 s on 4 vCPUs (AMD EPYC)."]}}